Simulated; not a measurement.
{"formula": "Hf3Rh2In3", "space_group": "P-62m", "property": "electron–phonon coupling and superconductivity", "method": {"name": "Harmonic phonons and their coupling to the electrons by linear response in PBEsol, with spin–orbit coupling, and then the isotropic Eliashberg equations, with an assumed μ* of 0.13, the conventional value (arXiv:cond-mat/9604124), which we take at the phonons' root mean square energy", "program": "dft", "known_error": "In our tests on 11 heavy superconductors it gave 0.4 to 3.4 times the measured transition temperatures, and typically 0.8 times."}, "notes": ["The mesh of phonons stands for a supercell 13 Å wide. The electrons' smearing of 0.4 eV, with which the phonons were calculated, can hide a weak charge-density wave. For the sums over the Fermi surface, the phonons and their coupling were interpolated onto a much denser mesh.", "A transition temperature of zero means that none was found down to 0.1 K.", "It's in PBEsol since we don't run r²SCAN's linear response with spin–orbit coupling."], "caution": "Some of these results are doubtful; see the notes after them.", "values": {"electron_phonon_coupling_lambda": 0.34, "lambda_by_the_element_that_moves": {"Hf": 0.15, "Rh": 0.07, "In": 0.12}, "three_lowest_branches_share_of_lambda_percent": 21, "most_strongly_coupled_share_of_the_zone_that_gives_half_of_lambda_percent": 41, "superconducting_temperature_K": 0.0, "superconducting_temperature_at_other_mu_star_K": {"0.10": 0.19, "0.16": 0}, "superconducting_temperature_anisotropic_K": 0.0, "sommerfeld_coefficient_with_phonon_enhancement_mJ_per_K2_per_mol_of_formula_units": 11, "states_of_both_spins_at_fermi_level_per_eV_per_atom": 0.44, "plasma_energy_eV": 3.5, "root_mean_square_fermi_speed_1e6_m_per_s": 0.46, "coupling_weighted_logarithmic_mean_phonon_energy_meV": 12, "coupling_weighted_root_mean_square_phonon_energy_meV": 14, "lambda_times_mean_square_phonon_energy_meV2": 67, "phonon_energy_below_which_half_of_lambda_lies_meV": 12, "highest_phonon_energy_meV": 23}, "structure": {"cell": {"a": 7.42, "c": 3.287}, "sites": [["Hf", "3f", 0.4227, 0, 0], ["Rh", "2d", "1/3", "2/3", 0.5], ["In", "3g", 0.7675, 0, 0.5]], "relaxed_in": "r²SCAN", "starting_structure": "a calculated one, made by putting other elements into a structure from the Materials Project or the Crystallography Open Database and relaxing it with the learned potential PET-OMat"}, "ground_state": {"method": "r²SCAN", "program": "dft", "energy_above_hull_meV_per_atom": 0, "magnetic_order": "none"}, "notes_on_the_results": {"notes": ["The values aren't for the structure given, but for the one to which it relaxes again in PBEsol without spin–orbit coupling, where its volume is 2.1% smaller.", "With an eighth of the points on the mesh for the Fermi surface, λ comes out within 1%. The full mesh's density of states is within 3% of the converged one. The phonons' own mesh wasn't refined."]}, "run_times": {"this_property": ["PBEsol single point, 2 runs (8 atoms): 9 s (63 k-points) and 27 s (735 k-points) on 4 vCPUs (Intel Xeon).", "PBEsol relaxation (8 atoms, 275 k-points, 5 steps): 28 s on 4 vCPUs (Intel Xeon).", "PBEsol+SOC DFPT electron–phonon coupling with its ground state, Boltzmann resistivity and Eliashberg equations (8 atoms, 432 k-points, 16-point q-mesh, 5,488-point fine k- and q-mesh): 55 min on 60 vCPUs (Intel Xeon).", "Together these used 55 vCPU-hours."]}}